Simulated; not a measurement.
{"formula": "Cs2MnRhS4", "space_group": "C2/c", "property": "orbital make-up of the electronic states", "method": {"name": "r²SCAN+rVV10, with Löwdin's projections of the states", "program": "our DFT code", "known_error": "In our tests on 61 crystals, our DFT code and VASP agreed within 0.05 eV on a centre and 1 point on a share nine times in ten, but another choice of orbitals often changes a share by 10 to 60% of itself, and typically moves a centre by 0.1 eV, or by 0.3 for an early metal's d and 0.7 for a metal's p."}, "notes": ["Our DFT code projects the states on free atoms' orbitals, made orthogonal by Löwdin's method, and our own script averages over energy, so counts and shares are approximate.", "A shell's centre is the mean energy of the middle 80% of its filled states, over all its element's atoms, and its marks are the means around their 10% and 90% points. Its count includes its share of the bonds, so a formally empty shell has one too.", "Energies are from the valence-band top, and states are counted down to −12 eV, or −17 for Cs 5p and S 3p. A shell may have gaps between its marks, so its centre is a mean and needn't be a level. Weight in a distant band can pull a mark far out, and the centre too.", "The shares of the highest filled and the lowest empty state are means over any states that are degenerate with them. Those within 0.3 eV can differ, since a flatter band nearby can outweigh that state.", "The rest of the states lies in shells that aren't named, such as most elements' outer s, or in no orbital, as between the atoms. Most metals' empty p shells aren't projected on, so their neighbours' counts and shares take in part of that weight.", "The empty d shell of Cs isn't projected on, so the other atoms' shares take in part of that weight.", "These states are calculated without spin–orbit coupling, which would split Cs 5p.", "The remaining notes are on the crystal's structure and ground state.", "r²SCAN+rVV10 can choose the wrong magnetic order, or give one to a crystal that really has none."], "caution": "The crystal's structure or ground state is in some doubt; see the notes after the results.", "structure": {"cell": {"a": 14.286, "b": 5.388, "c": 13.034, "beta": 117.7}, "sites": [["Cs", "8f", 0.1783, 0.2345, 0.0967], ["Mn", "4e", 0, 0.4831, 0.25], ["Rh", "4e", 0, 0.9852, 0.25], ["S", "8f", 0.0603, 0.2738, 0.6577], ["S", "8f", 0.1326, 0.246, 0.3694]], "relaxed_in": "r²SCAN+rVV10", "starting_structure": "a calculated one from the Alexandria database"}, "values": {"filled_shells": {"Cs 5p": {"electrons_per_atom": 6.0, "centre_eV": -8.59, "lower_mark_eV": -9.0, "upper_mark_eV": -8.2}, "Mn 3d": {"electrons_per_atom": 5.5, "centre_eV": -2.83, "lower_mark_eV": -4.7, "upper_mark_eV": -0.8}, "Rh 4d": {"electrons_per_atom": 7.8, "centre_eV": -3.39, "lower_mark_eV": -5.2, "upper_mark_eV": -0.5}, "S 3p": {"electrons_per_atom": 4.7, "centre_eV": -3.2, "lower_mark_eV": -5.0, "upper_mark_eV": -0.7}}, "shares_within_0.3_eV_of_the_valence_band_top_percent": {"S 3p": 55, "Rh 4d": 33, "Mn 3d": 7, "the rest": 5}, "shares_within_0.3_eV_of_the_conduction_band_bottom_percent": {"S 3p": 47, "Rh 4d": 36, "Mn 3d": 11, "the rest": 7}, "shares_of_the_highest_filled_state_percent": {"S 3p": 59, "Rh 4d": 28, "Mn 3d": 8, "the rest": 5}, "shares_of_the_lowest_empty_state_percent": {"S 3p": 51, "Rh 4d": 30, "Mn 3d": 8, "the rest": 11}}, "ground_state": {"method": "r²SCAN+rVV10", "program": "our DFT code", "energy_above_hull_meV_per_atom": 126, "magnetic_order": "antiferromagnetic"}, "notes_on_the_results": {"notes": ["The highest energy at which Cs 5p holds most of the states is −8.31 eV, and the next band begins 2.35 eV above that.", "The remaining notes are on the crystal's structure and ground state.", "The crystal's relaxation began in space group Fddd with 16 atoms in the primitive cell, and didn't keep that symmetry.", "Against the structure on which the magnetic orders were first compared, the lowest one's relaxation strains the crystal by up to 5.6% and shifts atoms by up to 0.71 Å.", "Calculated moments can open a gap as narrow as this crystal's in one that is really a metal, as r²SCAN's do in TaSe₂, though a real gap may also be wider."]}, "run_times": {"this_property": ["Our DFT code, r²SCAN+rVV10 single point with density of states (32 atoms, 36 k-points, 240-point k-mesh for the density of states, spin-polarised): 4.5 min on 16 vCPUs (Intel Xeon)."]}}